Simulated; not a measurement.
{"formula": "SrCl2·2H2O", "space_group": "C2/c", "property": "band gap under pressure", "method": {"name": "r²SCAN+rVV10, from cells of slightly less and more volume with the shape and atoms relaxed, at 0 K", "program": "dft", "known_error": "In our tests of r²SCAN on nine mostly stiff crystals without moments, the gap's dE/d ln V was on average 1.0 eV from the measured one and its dE/dP 7 meV per GPa, though a soft crystal's error per GPa can be many times that."}, "notes": ["Its molecules, chains or layers are only weakly bound to one another, so the modulus, and any slope per GPa, is rough.", "The remaining notes are on the crystal's structure and ground state.", "The gap in r²SCAN+rVV10 is typically 20 to 30% too narrow, by our tests."], "values": {"gap_slope_with_pressure_meV_per_GPa": 151, "gap_slope_with_log_volume_eV": -4.82, "least_direct_gap_slope_with_log_volume_eV": -4.82, "hydrostatic_bulk_modulus_GPa": 32.0}, "structure": {"cell": {"a": 11.596, "b": 6.359, "c": 6.633, "beta": 106.23}, "sites": [["Sr", "4e", 0, 0.2391, 0.25], ["O", "8f", 0.1094, 0.0837, 0.9734], ["H", "8f", 0.1222, 0.1966, 0.8799], ["H", "8f", 0.1904, 0.0466, 0.057], ["Cl", "8f", 0.1477, 0.4068, 0.6564]], "relaxed_in": "r²SCAN+rVV10", "starting_structure": "a measured one, of the deuterated compound, from the Crystallography Open Database"}, "ground_state": {"method": "r²SCAN+rVV10", "program": "dft", "energy_above_hull_meV_per_atom": 0, "band_gap_eV": 5.89, "magnetic_order": "none"}, "notes_on_the_results": {"notes": ["With 2% less and more volume (steps of 0.02 in ln V), and the shape and atoms relaxed, the pressure changes by +0.69 and −0.59 GPa, which is a bulk modulus of 32.0 GPa. Each 1% of volume changes a by 0.73%, b by 0.24% and c by 0.15%, and the angles too.", "The r²SCAN+rVV10 gap changes by +97 meV when squeezed and by −95 meV when stretched, so dE/d ln V is −4.82 eV and dE/dP is 150.6 meV per GPa.", "The gap stays direct, so the least direct gap has nearly the same slope."]}, "run_times": {"this_property": ["r²SCAN+rVV10 relaxation in a fixed cell, 7 runs (18 atoms, 180 k-points): from 9 s (1 step) to 23 s (5 steps) on 16 vCPUs (AMD EPYC), summing to 2.1 min.", "r²SCAN+rVV10 single point with band energies, 3 runs (18 atoms, 48 k-points, bands at 46 k-points): 7 to 10 s each on 16 vCPUs (AMD EPYC), summing to 27 s.", "Together these used 41 vCPU-minutes."]}}